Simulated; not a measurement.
{"formula": "AgGa5Se8", "space_group": "P-42m", "property": "lattice thermal conductivity", "of": {"temperature_K": 300}, "method": {"name": "the phonons' Boltzmann equation with three-phonon, four-phonon and isotope scattering, and wave-like tunnelling between branches, on forces from r²SCAN+rVV10", "program": "The DFT code, phono3py 4.13 and FourPhonon 1.3, with our own scripts for the force constants", "known_error": "In our test of r²SCAN near 300 K on 44 crystals that are bonded in three dimensions, it lay typically 13% above single crystals' measured values and 50% above polycrystals', and one in ten was off by a factor of 2."}, "notes": ["The crystal is taken as perfectly ordered, and any mixing of its elements on one kind of site, as in a solid solution, would usually lower the conductivity, and greatly if their masses differ widely.", "The conductivity is a mean over directions, for the perfect lattice as it is at 0 K, whether or not that survives to this temperature.", "The force constants were fitted to the forces in 100 randomly displaced supercells, with Born charges found by perturbation theory with r²SCAN.", "The strongest bonds set the cubic forces' share, which says little of a loosely held atom.", "The carriers' medians are weighted by the heat that each mode carries, and that of the free path needn't be the product of the other two. These medians follow whichever modes still carry the heat, so more scattering can raise them.", "The carriers' speed along a direction is only its part that way, and the figures that name no direction are of the mean.", "Branches are counted from the lowest at each wavevector.", "The phonons' mesh has 605 wavevectors, and a listed mode's share of the heat is that of all its equivalent wavevectors together. The modes nearest Γ also stand for the longer waves that the mesh misses, so their shares, and those of the lowest frequencies, depend on the mesh.", "Tunnelling between branches is in the conductivity, and is left out of the shares of the heat and of the medians.", "An element's sites are numbered in the order in which the structure lists them.", "Wavevectors q are in the reciprocal axes of the conventional cell.", "The remaining notes are on the crystal's structure and ground state.", "r²SCAN+rVV10 puts Cu's and Ag's filled d levels too high, so such a compound's gap is typically 0.6 to 1.1 eV too narrow, and can close."], "values": {"conductivity_W_per_m_K": 3.0, "conductivity_by_axis_W_per_m_K": {"a": 4.0, "b": 4.0, "c": 1.0}, "isotopically_pure_conductivity_W_per_m_K": 3.0, "conductivity_in_100_nm_grains_W_per_m_K": 1.9, "conductivity_by_axis_within_one_100_nm_grain_W_per_m_K": {"a": 2.6, "b": 2.6, "c": 0.44}, "frequency_below_which_heat_is_carried_in_100_nm_grains_cm-1": {"50%": 54, "90%": 95}, "percent_of_heat_by_the_lowest_three_branches_in_100_nm_grains": 40, "lattice_thermal_diffusivity_mm2_per_s": 1.9, "isochoric_heat_capacity_MJ_per_m3_K": 1.6, "heat_carriers": {"median_free_path_nm": 31, "median_speed_km_per_s": 1.6, "median_lifetime_ps": 17, "percent_of_heat_capacity_that_carries_half_the_heat": 1.1}, "heat_carriers_along_the_best_direction": {"median_speed_km_per_s": 1.3, "median_lifetime_ps": 15, "percent_of_heat_capacity_that_carries_half_the_heat": 1.0}, "heat_carriers_along_the_worst_direction": {"median_speed_km_per_s": 1.5, "median_lifetime_ps": 80, "percent_of_heat_capacity_that_carries_half_the_heat": 0.05}, "frequency_below_which_heat_is_carried_cm-1": {"50%": 35, "90%": 86}, "percent_of_heat_by_frequency_cm-1": {"0 to 20": 32, "20 to 40": 22, "40 to 60": 14, "60 to 80": 17, "80 to 100": 10, "100 to 120": 1, "over 120": 5}, "percent_of_heat_by_branch": {"1": 24, "2": 18, "3": 16, "4": 5, "5": 4, "6": 3, "7 to 42": 30}, "modes_that_carry_the_most_heat": [{"branch": 3, "at": "q = (1/11, 0, 0)", "equivalent_wavevectors": 4, "frequency_cm-1": 20, "speed_km_per_s": 3.5, "lifetime_ps": 93, "percent_of_heat": 5.7}, {"branch": 1, "at": "q = (1/11, 0, 0)", "equivalent_wavevectors": 4, "frequency_cm-1": 10, "speed_km_per_s": 2.0, "lifetime_ps": 270, "percent_of_heat": 5.5}, {"branch": 1, "at": "q = (1/11, 0, 1/5)", "equivalent_wavevectors": 8, "frequency_cm-1": 13, "speed_km_per_s": 1.6, "lifetime_ps": 150, "percent_of_heat": 3.5}, {"branch": 2, "at": "q = (1/11, 0, 0)", "equivalent_wavevectors": 4, "frequency_cm-1": 15, "speed_km_per_s": 2.5, "lifetime_ps": 90, "percent_of_heat": 3.0}, {"branch": 2, "at": "q = (1/11, 0, 1/5)", "equivalent_wavevectors": 8, "frequency_cm-1": 19, "speed_km_per_s": 2.3, "lifetime_ps": 48, "percent_of_heat": 2.3}, {"branch": 3, "at": "q = (1/11, 0, 1/5)", "equivalent_wavevectors": 8, "frequency_cm-1": 26, "speed_km_per_s": 2.7, "lifetime_ps": 34, "percent_of_heat": 2.3}, {"branch": 1, "at": "q = (1/11, 1/11, 0)", "equivalent_wavevectors": 4, "frequency_cm-1": 12, "speed_km_per_s": 1.4, "lifetime_ps": 240, "percent_of_heat": 2.2}, {"branch": 3, "at": "q = (0, 0, 1/5)", "equivalent_wavevectors": 2, "frequency_cm-1": 18, "speed_km_per_s": 3.0, "lifetime_ps": 82, "percent_of_heat": 2.0}], "heat_capacity_weighted_anharmonic_linewidth_percent_of_frequency": 1.6, "cubic_forces_at_classical_thermal_displacements_percent_of_harmonic": 19, "four_phonon_percent_of_heat_carrying_phonons_scattering": 15, "tunnelling_percent_of_conductivity": 5}, "structure": {"cell": {"a": 5.449, "c": 11.534}, "sites": [["Ag", "1a", 0, 0, 0], ["Ga", "1b", 0.5, 0.5, 0.5], ["Ga", "4m", 0, 0.5, 0.2555], ["Se", "4n", 0.232, 0.232, 0.3896], ["Se", "4n", 0.2718, 0.2718, 0.8649]], "relaxed_in": "r²SCAN+rVV10", "starting_structure": "a calculated one, made by putting other elements into a structure from the Materials Project or the Crystallography Open Database and relaxing it with the learned potential PET-OMat"}, "ground_state": {"method": "r²SCAN+rVV10", "program": "dft", "energy_above_hull_meV_per_atom": 6, "magnetic_order": "none"}, "notes_on_the_results": {"notes": ["The conductivity would be 17% higher without four-phonon scattering, and 1% lower in the relaxation-time approximation.", "Our own correction for the longest sound waves, which phono3py's mesh samples poorly, gives 13% of the conductivity.", "The grains' walls are taken to scatter every phonon. The conductivity in grains includes 0.14 W/(m K) of tunnelling, which was calculated again with the walls' scattering added to the modes' widths. The values by axis within one grain include tunnelling.", "Tunnelling isn't calculated again for the mean values without four-phonon scattering and with one isotope of each element, but is held at 0.14 W/(m K).", "By the fitted force constants, the lowest optical mode at Γ is 39 cm⁻¹, moving the atoms mostly perpendicular to c, with 45% of its kinetic energy on Ag, 41% on Se (35% on Se2) and 14% on Ga (12% on Ga2); and the lowest mode of the waves that double the cell, at Z, is 18 cm⁻¹, moving the atoms mostly perpendicular to c, with 55% of its kinetic energy on Se (30% on Se1 and 25% on Se2), 31% on Ga (24% on Ga2) and 13% on Ag. Under 40 cm⁻¹ the fit can be off by tens of cm⁻¹, and can hide a weak instability. A mode can be low because its atoms are heavy, so these shares needn't show which atom is held most loosely.", "A separate calculation of its harmonic spectrum, by frozen waves, found no imaginary mode at its own wavevectors."]}, "run_times": {"this_property": ["Drawing of randomly displaced supercells: 1 s on 4 vCPUs (AMD EPYC).", "r²SCAN+rVV10 single point, 104 runs: from 10 s (42 atoms, 6 k-points) to 53 s (70 atoms, 10 k-points) on 16 vCPUs (AMD EPYC), summing to 48 min.", "r²SCAN DFPT permittivity and Born charges with their ground state (14 atoms, 64 k-points, further k-points of its own for the field's response): 2.6 min on 4 vCPUs (AMD EPYC 9R45).", "phono3py and FourPhonon, phonon Boltzmann transport with three-phonon scattering and randomly sampled four-phonon processes, after a fit of force constants to given forces (14 atoms, 605 three-phonon q-points): 2.6 min on 16 vCPUs (Intel Xeon).", "Together these used 14 vCPU-hours."]}}